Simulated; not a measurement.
{"formula": "YFeO3", "space_group": "Pnma", "property": "the electronic and static permittivities, Born charges and optical vibrations at Γ", "method": {"name": "the dielectric response, starting from the crystal as relaxed in PBE+D3", "program": "our DFT code", "run_in": "PBE+D3", "as_run": ["Our DFT code calculated the response to a field and the vibrations at Γ by perturbation theory in PBE+D3, for the relaxed crystal, in its magnetic order."], "by_quantity": ["birefringence: PBE+D3, of the electrons alone, at long wavelengths; in size", "refractive index: PBE+D3, of the electrons alone, at long wavelengths"], "in_general": "Perturbation theory gives the electronic permittivity and, except in most magnets, the Born charges. Where it can't take the ground state's functional, another stands in. Harmonic vibrations give the ions' part. Against measurements, r²SCAN's electronic permittivity was typically 5% off (HSE06's 2%), at worst 31% high or 66% low, and the top frequency 3%. Across 120 crystals, r²SCAN's static permittivity was typically 4% off below 20, and 21% above. Our DFT code gives the electrons' response and force constants. A repeat uses VASP. Our own scripts take slopes where runs give only forces or Berry phases, impose symmetry and sum rules, find the modes, and apply Gonze and Lee's formulas.", "caveats": ["In our tests r²SCAN's ε∞ was 7% above measurement in GaAs, but 29% in Cu₂O, whose band edge has d states."]}, "notes": ["Our DFT code calculated the response to a field and the vibrations at Γ by perturbation theory in PBE+D3, for the relaxed crystal, in its magnetic order."], "caution": "Some of these results are doubtful; see the notes after them.", "structure": {"cell": {"a": 5.629, "b": 7.585, "c": 5.252}, "sites": [["Y", "4c", 0.0731, 0.25, 0.4795], ["Fe", "4a", 0, 0, 0], ["O", "4c", 0.4597, 0.25, 0.6139], ["O", "8d", 0.1936, 0.558, 0.6916]], "relaxed_in": "PBE+D3", "starting_structure": "a measured one from the Crystallography Open Database"}, "values": {"electronic_permittivity": 12.16, "static_permittivity": 50.9, "refractive_index": 3.487, "birefringence": 0.23, "lowest_optical_vibration_at_Γ_in_cm⁻¹": 84, "highest_vibration_at_Γ_without_the_longitudinal_shift_in_cm⁻¹": 556, "highest_vibration_at_Γ_with_the_longitudinal_shift_in_cm⁻¹": 556}, "notes_on_the_results": {"notes": ["Electronic permittivity ε∞, with the ions held: 12.83 along a, 12.42 along b and 11.23 along c, with a mean of 12.16. Well below the gap and above the vibrations, the mean gives a refractive index of 3.487, and the birefringence is 0.230. In PBE+D3, whose gaps are usually too narrow, the least direct gap is only 0.54 eV, so the index and the figures that follow from it may be too large. In our tests r²SCAN's ε∞ was 7% above measurement in GaAs, but 29% in Cu₂O, whose band edge has d states.", "Born charges in e, as means over directions: Y +3.88 (principal values +3.64, +3.70 and +4.29), Fe +5.09, O1 −3.00 (principal values −3.93, −2.94 and −2.15), O2 −2.98 (principal values −4.02, −2.57 and −2.36).", "Static permittivity, with the ions free and the cell held: 52.7 along a, 54.3 along b and 45.7 along c, with a mean of 50.9. Of the 38.7 that the ions add to the mean, 7.56 comes from the vibration at 151 cm⁻¹ (kinetic energy 68% O and 29% Y), 7.44 from that at 202 cm⁻¹ (47% Fe and 46% O) and 4.75 from that at 178 cm⁻¹ (71% Fe, 18% Y and 11% O). The lowest vibration that adds 0.1 or more is at 103 cm⁻¹ (61% Y and 34% Fe), and adds 0.16. The polar vibrations' mean frequency, weighted by what each adds and taken over inverse squares, is 196 cm⁻¹.", "Optical vibrations at Γ, without the longitudinal shift, run from 84 to 556 cm⁻¹, and number 57. The lowest one's kinetic energy is 60% Y, 21% O and 19% Fe, and the highest one's 100% O. With the field that a long polar wave brings, the polar vibrations reach 554 cm⁻¹ at most, so the highest frequency is still the 556 of one that isn't polar."], "on_the_method": {"caveats": ["In PBE+D3, whose gaps are usually too narrow, the least direct gap is only 0.54 eV, so the index and the figures that follow from it may be too large."]}}, "run_times": {"this_calculation": ["Our DFT code, PBE+D3 DFPT Γ-point phonons, permittivity and Born charges with their ground state (20 atoms, 180 k-points, 1,152-point k-mesh for the field's response in a reduced basis, spin-polarised): 30 min on 32 vCPUs (Intel Xeon)."]}}